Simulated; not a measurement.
{"formula": "Ag3TiSe4", "space_group": "P-43m", "property": "surface energy and work function", "of": {"face": "(1 1 0)", "terminations": ["2 Ag, with Se at 0.18 Å beneath it as cut", "Se, with AgTiSe2 at 1.99 Å beneath it as cut"]}, "method": {"name": "r²SCAN+rVV10 on a slab", "program": "dft", "known_error": "In our r²SCAN tests, work functions were 0.2 eV too low on average and up to 0.7 (37 faces of 16 crystals), and five elements' mean surface energies within 21% of measurement; compounds' are untested."}, "notes": ["The surface stress is rough: in our test on one face of a metal, it went from 0.8 to 1.9 N/m with the mesh and the thickness.", "The cut breaks 7.5 Ag–Se (2.60 Å) and 3.7 Ag–Ti (3.07 Å) bonds per nm², for the two new faces together.", "The slab's two sides differ, so its energy and stress are their means, and any pair of numbers is in the order of the terminations.", "The slab is bare and stoichiometric. A learned potential (PET-OMat) chose its cut and starting positions, from which r²SCAN+rVV10 relaxed it, with its middle held. A reconstruction may have been missed, and no other thickness was tried."], "caution": "Some of these results are doubtful; see the notes after them.", "values": {"mean_surface_energy_J_per_m2": 0.59, "work_function_eV": [4.12, 6.32], "mean_tensile_surface_stress_averaged_over_directions_N_per_m": 0.2, "outer_atoms_move_out_from_slab_middle_A": [{"Ag": -0.16}, {"Se": -0.2}]}, "structure": {"cell": {"a": 6.148}, "sites": [["Ag", "3c", 0, 0.5, 0.5], ["Ti", "1b", 0.5, 0.5, 0.5], ["Se", "4e", 0.2712, 0.2712, 0.2712]], "relaxed_in": "r²SCAN+rVV10", "starting_structure": "a calculated one, made by putting other elements into a structure from the Materials Project or the Crystallography Open Database and relaxing it with the learned potential PET-OMat", "slab": {"atoms": 24, "thickness_A": 13.0, "surface_cell": {"a": 6.15, "b": 8.69, "gamma": 90.0}}}, "ground_state": {"method": "r²SCAN+rVV10", "program": "dft", "energy_above_hull_meV_per_atom": 106, "magnetic_order": "none"}, "notes_on_the_results": {"notes": ["Another cut of this face, which the learned potential puts about as low or lower, wasn't calculated to the end or failed a check."]}, "run_times": {"this_property": ["The learned potential PET-OMat, first guess at the structure, which DFT may not use (8 atoms): 9 s on 4 vCPUs (AMD EPYC).", "The learned potential PET-OMat, screening and relaxations of candidate slabs, 3 runs (at most 112 atoms): from 40 s (1 face) to 3.4 min (9 faces) on 16 vCPUs, summing to 5.6 min.", "r²SCAN+rVV10 relaxation in a fixed cell, 5 runs (cell with vacuum): from 41 s (24 atoms, 25 k-points, 5 steps) to 3.6 min (24 atoms, 30 k-points, 16 steps) on 16 vCPUs (AMD EPYC), summing to 8.3 min.", "r²SCAN+rVV10 single point, 6 runs: from 28 s (24 atoms, 49 k-points, cell with vacuum) to 92 s (48 atoms, 49 k-points, cell with vacuum) on 16 vCPUs (AMD EPYC), summing to 5.8 min.", "r²SCAN+rVV10 single point, 3 runs (8 atoms): from 51 s (891 k-points) to 2.3 min (945 k-points) on 4 vCPUs (AMD EPYC), summing to 5.2 min.", "Together these used 5.6 vCPU-hours.", "These runs were for 5 cuts of its faces together."]}}